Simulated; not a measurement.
{"formula": "YVO4", "space_group": "I4_1/amd", "property": "the optical frequencies, with the atoms that move in each", "method": {"name": "lattice dynamics at Γ, starting from the crystal as relaxed in MS2", "program": "VASP 6.6.1", "run_in": "MS2", "as_run": ["VASP calculated the vibrations at Γ from displacements in MS2, for the relaxed crystal."], "in_general": "The harmonic frequencies at the zone centre of the primitive cell are calculated in the ground state's own method and magnetic order, for a metal or an insulator. They leave out the longitudinal shift, anharmonicity and the rest of the zone, so they can't show that a crystal is stable. Against 15 or more crystals' measurements, r²SCAN's and HSE06's highest frequency was typically 2 or 3% off, more if soft. Our DFT code gives the force constants, or VASP the forces on displaced atoms, from which our own scripts take them. The scripts impose the crystal's symmetry and the acoustic sum rule, and find the modes."}, "notes": ["VASP calculated the vibrations at Γ from displacements in MS2, for the relaxed crystal."], "structure": {"origin_choice": 2, "cell": {"a": 7.132, "c": 6.272}, "sites": [["Y", "4a", 0, 0.75, 0.125], ["V", "4b", 0, 0.25, 0.375], ["O", "16h", 0, 0.0658, 0.201]], "relaxed_in": "MS2", "starting_structure": "a measured one from the Crystallography Open Database"}, "values": {"lowest_optical_vibration_at_Γ_in_cm⁻¹": 91, "highest_vibration_at_Γ_without_the_longitudinal_shift_in_cm⁻¹": 908}, "notes_on_the_results": {"notes": ["Optical vibrations at Γ in cm⁻¹, each with the element that has the largest share of its kinetic energy: 91 (100% O), 135 (×2, 44% Y), 157 (85% Y), 163 (×2, 71% O), 176 (100% O), 192 (×2, 39% Y), 233 (52% Y), 251 (×2, 46% O), 260 (×2, 83% O), 262 (100% O), 265 (49% O), 307 (×2, 80% O), 343 (100% O), 377 (100% O), 386 (×2, 87% O), 448 (65% O), 450 (100% O), 484 (79% O), 793 (×2, 68% O), 822 (61% O), 829 (68% O), 848 (×2, 70% O), 892 (100% O), 908 (100% O). In a polar crystal these are the transverse frequencies.", "Each element's frequency in cm⁻¹, if one of its atoms moved in every primitive cell, all in step, with the other atoms held, as a root mean square over sites and directions: Y 182, V 514 and O 498. The root mean square of all the frequencies at Γ, with the three acoustic ones as zero, is 464 cm⁻¹."]}, "run_times": {"this_calculation": ["VASP, MS2 forces in one displaced cell for Γ phonons, 8 runs (12 atoms, 4×4×4 k-mesh): 1.9 to 2.9 min each on 16 vCPUs, summing to 20 min."]}}